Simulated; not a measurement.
{"formula": "Sr4Bi2S", "space_group": "Cmce", "property": "electronic permittivity and Born charges", "method": {"name": "HSE06 perturbation theory, with the ions held, on the structure from r²SCAN+rVV10", "program": "dft", "known_error": "In our tests of HSE06 on 19 crystals without moments, the electronic permittivity was typically 2% from the measured one, and at worst 35% too low."}, "notes": ["The indices and the reflectance, at normal incidence, hold well below the gap and above the vibrations, and the polarisability is by Clausius and Mossotti's relation. A single permittivity is a mean over directions, and the single index and the reflectance follow from the mean electronic permittivity. The principal indices are listed lowest first, and the birefringence is their spread.", "Tensors have x along a and y in the plane of a and b, and a Born tensor is that of the atom at its site's listed position, with a row for each direction of the field. An element's sites are numbered in the structure's order.", "The structure's stability wasn't tested in HSE06.", "The remaining notes are on the crystal's structure and ground state.", "The ground state's two gaps alone don't show whether spin–orbit coupling has inverted the bands.", "Without spin–orbit coupling, the gap in r²SCAN+rVV10 of a compound of Pb, Bi or Po can be far wider than the real one, as it is in PbTe and Bi₂Te₃.", "With spin–orbit coupling a gap in r²SCAN+rVV10 is usually too narrow, unless the bands are inverted, so it needn't be nearer the real one than the gap without."], "caution": "Some of these results are doubtful; see the notes after them.", "structure": {"cell": {"a": 7.555, "b": 16.947, "c": 8.195}, "sites": [["Sr", "8e", 0.25, 0.0196, 0.25], ["Sr", "8f", 0, 0.1776, 0.9238], ["Bi", "8f", 0, 0.1327, 0.5249], ["S", "4a", 0, 0, 0]], "relaxed_in": "r²SCAN+rVV10", "starting_structure": "a calculated one from the Alexandria database"}, "values": {"electronic_permittivity": 8.24, "refractive_index": 2.87, "principal_refractive_indices": [2.822, 2.886, 2.906], "birefringence": 0.084, "reflectance_below_the_gap": 0.234, "electronic_polarisability_Å3_per_formula_unit": 44.3, "electronic_permittivity_tensor": [[8.33, 0, 0], [0, 7.96, 0], [0, 0, 8.44]], "born_charges_e": [{"site": "Sr1", "mean": 2.34, "tensor": [[2.26, 0, -0.53], [0, 2.02, 0], [-0.45, 0, 2.74]]}, {"site": "Sr2", "mean": 2.2, "tensor": [[2.48, 0, 0], [0, 2.04, 0.3], [0, 0.36, 2.08]]}, {"site": "Bi", "mean": -3.03, "tensor": [[-3.16, 0, 0], [0, -2.72, -0.14], [0, 0.08, -3.2]]}, {"site": "S", "mean": -3.03, "tensor": [[-3.17, 0, 0], [0, -2.68, 0.4], [0, -0.05, -3.25]]}]}, "ground_state": {"method": "r²SCAN+rVV10", "program": "dft", "energy_above_hull_meV_per_atom": 58, "magnetic_order": "none"}, "notes_on_the_results": {"notes": ["Those differ slightly, which adds to the error of any difference between the runs, and can by itself fail a check.", "The field's k-mesh was a little too coarse. So HSE06's response is corrected by two thirds of the change that r²SCAN shows from that mesh to a converged one, since HSE06's electronic permittivity changed by about that share in our tests. Uncorrected, the mean electronic permittivity is 8.09.", "Where the gap without exact exchange is narrow or closed, as it is here, HSE06's electronic permittivity can be far off.", "Spin–orbit coupling may invert the bands, and these values, which leave it out, could then be far off."]}, "run_times": {"this_property": ["HSE06 single point (14 atoms, 3×3×3 k-mesh): 63 s on 16 vCPUs (Intel Xeon).", "HSE06 DFPT permittivity and Born charges with their ground state (14 atoms, 3×3×3 k-mesh): 28 min on 32 vCPUs (Intel Xeon).", "r²SCAN DFPT permittivity and Born charges with their ground state (14 atoms, 3×3×3 k-mesh): 81 s on 16 vCPUs (AMD EPYC).", "r²SCAN DFPT permittivity and Born charges with their ground state (14 atoms, 48 k-points, 6×6×6 k-mesh for the density and further k-points of its own for the field's response): 2.5 min on 16 vCPUs (Intel Xeon).", "Together these used 16 vCPU-hours."]}}